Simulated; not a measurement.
{"formula": "SrGaAl", "space_group": "P4/nmm", "property": "plasma frequency and Fermi velocity", "method": {"name": "r²SCAN", "program": "The DFT code and BoltzTraP2 26.3.1", "known_error": "In our tests on 28 metals, its plasma frequencies missed the measured ones by 13% in the median and were mostly too high, most of all in the magnets Fe and FeSn, at 1.7 and 2.6 times the measured."}, "notes": ["BoltzTraP2 interpolated the bands from 15810 irreducible k-points. The sums over the Fermi surface are at 300 K, without spin–orbit coupling. The plasma frequency is Drude's, unscreened. All electrons are taken to have one mean free path λ, which isn't calculated. Correlations that make electrons heavier are left out."], "values": {"plasma_frequency_eV": 2.6, "rms_fermi_velocity_1e5_m_per_s": 5.88, "resistivity_times_mean_free_path_1e-16_ohm_m2": 47.1, "lowest_plasma_frequency_eV": 1.05, "highest_plasma_frequency_eV": 3.1, "resistivity_times_mean_free_path_along_best_axis_1e-16_ohm_m2": 34.4, "resistivity_times_mean_free_path_along_worst_axis_1e-16_ohm_m2": 178}, "structure": {"origin_choice": 2, "cell": {"a": 4.385, "c": 7.754}, "sites": [["Sr", "2c", 0.25, 0.25, 0.3267], ["Ga", "2c", 0.25, 0.25, 0.7939], ["Al", "2a", 0.75, 0.25, 0]], "relaxed_in": "r²SCAN", "starting_structure": "a calculated one from the Alexandria database"}, "ground_state": {"method": "r²SCAN", "program": "dft", "energy_above_hull_meV_per_atom": 0, "magnetic_order": "none"}, "notes_on_the_results": {"notes": ["The plasma frequency is 3.10 eV in the ab plane and 1.05 along c, with a root mean square of 2.60. On their own k-mesh, these sums have 0.19 states per eV and atom at the Fermi level.", "The resistivity times λ is 34.4 × 10⁻¹⁶ Ω m² in the ab plane and 178 along c, with a harmonic mean of 47.1."]}, "run_times": {"this_property": ["r²SCAN single point with band energies, 2 runs (6 atoms, 294 k-points): 12 s (bands at 60 k-points) and 12 s (bands at 147 k-points) on 4 vCPUs (AMD EPYC).", "r²SCAN single point with band energies, 16 runs (6 atoms, 294 k-points): from 6 s (bands at 320 k-points) to 27 s (bands at 2,904 k-points) on 16 vCPUs (AMD EPYC), summing to 4.1 min.", "BoltzTraP2, band interpolation and Boltzmann transport, 5 runs (6 atoms): from 3 s (4 bands, 60 irreducible k-points) to 45 s (5 bands, 2,184 irreducible k-points) on 4 vCPUs (AMD EPYC), summing to 68 s.", "BoltzTraP2, band interpolation and Boltzmann transport, 2 runs (6 atoms, 5 bands): 4.1 min (5,808 irreducible k-points) and 22 min (15,810 irreducible k-points) on 32 vCPUs (AMD EPYC).", "Together these used 15 vCPU-hours."]}}